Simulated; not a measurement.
{"formula": "Ca6RhAg5", "space_group": "Cmmm", "property": "Bader charges", "method": {"name": "r²SCAN, with Bader's analysis of the density", "program": "our DFT code", "known_error": "In our tests on over 100 crystals, our DFT code's and VASP's mean charges of an element differed by 0.01 e in the median, and by about 0.3 e at most, in perchlorates, where our DFT code's match a calculation with all the electrons."}, "notes": ["A Bader charge is not an oxidation state: in a salt it's usually smaller, and in an alloy it also counts how the atoms share the space.", "Our own script averages the atoms' charges, and gives any maximum of the density on a bond between two like atoms of a non-metal or metalloid to those atoms.", "Electrons between the atoms, as in an electride, count as an atom's unless the density has a maximum there."], "values": {"mean_charges_e": {"Ca": 1.32, "Rh": -1.84, "Ag": -1.22}, "mean_basin_volumes_Å3": {"Ca": 14.6, "Rh": 34.5, "Ag": 33.0}}, "structure": {"cell": {"a": 5.135, "b": 15.367, "c": 7.288}, "sites": [["Ca", "4k", 0, 0, 0.2365], ["Ca", "8n", 0, 0.3405, 0.2425], ["Rh", "2b", 0.5, 0, 0], ["Ag", "2c", 0.5, 0, 0.5], ["Ag", "4i", 0, 0.1699, 0], ["Ag", "4j", 0, 0.1698, 0.5]], "relaxed_in": "r²SCAN", "starting_structure": "a calculated one from the Alexandria database"}, "ground_state": {"method": "r²SCAN", "program": "our DFT code", "energy_above_hull_meV_per_atom": 32, "magnetic_order": "none"}, "run_times": {"this_property": ["Our DFT code, r²SCAN single point with Bader charges (12 atoms, 320 k-points): 17 s on 16 vCPUs (AMD EPYC)."]}}